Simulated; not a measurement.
{"formula": "Ca9Y3Co4O24", "space_group": "P1", "property": "Bader charges", "method": {"name": "r²SCAN+U (U = 2.3 eV on Co), with Bader's analysis of the density", "program": "our DFT code", "known_error": "In our tests on over 100 crystals, our DFT code's and VASP's mean charges of an element differed by 0.01 e in the median, and by about 0.3 e at most, in perchlorates, where our DFT code's match a calculation with all the electrons."}, "notes": ["Sites are numbered by element in the order of the structure's list, and are given only where an element's atoms differ by 0.05 e or more.", "A Bader charge is not an oxidation state: in a salt it's usually smaller, and in an alloy it also counts how the atoms share the space.", "Our own script averages the atoms' charges, and gives any maximum of the density on a bond between two like atoms of a non-metal or metalloid to those atoms.", "The remaining notes are on the crystal's structure and ground state.", "In our tests on oxides, the gap in r²SCAN with a U missed measured ones by 0.5 eV on average, and was about as often too wide as too narrow.", "r²SCAN+U can choose the wrong magnetic order, or give one to a crystal that really has none."], "caution": "The crystal's structure or ground state is in some doubt; see the notes after the results.", "structure": {"cell": {"a": 6.322, "b": 6.316, "c": 12.481, "alpha": 88.05, "beta": 88.8, "gamma": 89.59}, "sites": [["Ca", "1a", 0, 0, 0], ["Ca", "1a", 0.0113, 0.0033, 0.4989], ["Ca", "1a", 0.3649, 0.3004, 0.6755], ["Ca", "1a", 0.3577, 0.2917, 0.1761], ["Ca", "1a", 0.5108, 0.1451, 0.4271], ["Ca", "1a", 0.7182, 0.6545, 0.3271], ["Ca", "1a", 0.7142, 0.6502, 0.8242], ["Ca", "1a", 0.8605, 0.5143, 0.5714], ["Ca", "1a", 0.8582, 0.5026, 0.0734], ["Y", "1a", 0.2084, 0.8, 0.2492], ["Y", "1a", 0.2172, 0.7992, 0.7519], ["Y", "1a", 0.4995, 0.1518, 0.926], ["Co", "1a", 0.1024, 0.3959, 0.8736], ["Co", "1a", 0.1072, 0.3984, 0.3724], ["Co", "1a", 0.6088, 0.9035, 0.1275], ["Co", "1a", 0.6178, 0.9071, 0.6277], ["O", "1a", 0.045, 0.6834, 0.4049], ["O", "1a", 0.0404, 0.6808, 0.9071], ["O", "1a", 0.0509, 0.4653, 0.2352], ["O", "1a", 0.0506, 0.4637, 0.7351], ["O", "1a", 0.1831, 0.1135, 0.3349], ["O", "1a", 0.177, 0.1095, 0.8409], ["O", "1a", 0.1971, 0.3469, 0.5039], ["O", "1a", 0.177, 0.3338, 0.0092], ["O", "1a", 0.3259, 0.9714, 0.0886], ["O", "1a", 0.3319, 0.9743, 0.595], ["O", "1a", 0.3944, 0.489, 0.3389], ["O", "1a", 0.3897, 0.4662, 0.8424], ["O", "1a", 0.5202, 0.6172, 0.1629], ["O", "1a", 0.5361, 0.6363, 0.6589], ["O", "1a", 0.5419, 0.963, 0.2623], ["O", "1a", 0.5427, 0.9658, 0.7764], ["O", "1a", 0.6623, 0.8252, 0.9935], ["O", "1a", 0.6818, 0.8365, 0.487], ["O", "1a", 0.6757, 0.1788, 0.0892], ["O", "1a", 0.6857, 0.1766, 0.5994], ["O", "1a", 0.8203, 0.3244, 0.9059], ["O", "1a", 0.8361, 0.3265, 0.4097], ["O", "1a", 0.9005, 0.8324, 0.664], ["O", "1a", 0.8932, 0.8295, 0.1642]], "relaxed_in": "r²SCAN+U (U = 2.3 eV on Co)", "starting_structure": "a calculated one from the Materials Project"}, "values": {"mean_charges_e": {"Ca": 1.58, "Y": 2.22, "Co": 1.75, "O": -1.16}, "charges_of_unlike_sites_e": {"O1": -1.2, "O2": -1.21, "O3": -1.13, "O4": -1.14, "O5": -1.24, "O6": -1.25, "O7": -1.04, "O8": -1.12, "O9": -1.21, "O10": -1.21, "O11": -1.02, "O12": -1.21, "O13": -1.07, "O14": -1.15, "O15": -1.11, "O16": -1.27, "O17": -1.1, "O18": -1.17, "O19": -1.17, "O20": -1.09, "O21": -1.2, "O22": -1.14, "O23": -1.22, "O24": -1.24}, "mean_basin_volumes_Å3": {"Ca": 11.4, "Y": 12.3, "Co": 6.4, "O": 13.9}}, "ground_state": {"method": "r²SCAN+U", "program": "our DFT code", "energy_above_hull_meV_per_atom": 136, "magnetic_order": "ferromagnetic", "kind_of_order_is_decided_in_this_method": false}, "notes_on_the_results": {"notes": ["The remaining notes are on the crystal's structure and ground state.", "The magnetic order is undecided, since the lowest states are too close to rank with confidence.", "The gap depends on the order: in r²SCAN+U and on the same k-points, another state, with opposed spins and no net moment, has a gap that is 0.07 eV wider."]}, "run_times": {"this_property": ["Our DFT code, r²SCAN+U single point with Bader charges (40 atoms, 96 k-points, spin-polarised): 5.3 min on 16 vCPUs (AMD EPYC)."]}}